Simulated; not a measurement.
{"formula": "Gd2NF3", "space_group": "C2/m", "property": "refractive index and optical absorption", "method": {"name": "r²SCAN by independent particles, moved to HSE06's gap, without excitons, local fields, phonons or spin–orbit coupling", "program": "dft", "known_error": "We have no test on magnets, and in our tests on 54 other crystals with direct gaps over 1.2 eV, it missed the refractive index measured below the gap by 3% on average."}, "notes": ["In a magnet one shift for all transitions is crude, and those within an ion's own shell, which colour many such crystals, are missing. r²SCAN misplaces the f levels of Gd, so the transitions from or to them are unreliable.", "The onsets rest on HSE06's gap, which is too narrow in such halides, and leave out excitons, which lower a real edge and so take back part of that error. In our tests on five, that gap lay from 1.5 eV under the measured edge of absorption to 0.3 above it.", "The remaining notes are on the crystal's structure and ground state.", "The gap of a halide in r²SCAN is typically 25 to 35% too narrow, by our tests.", "r²SCAN can choose the wrong magnetic order, or give one to a crystal that really has none."], "caution": "The crystal's structure or ground state is in some doubt; see the notes after the results.", "structure": {"cell": {"a": 13.289, "b": 3.89, "c": 6.801, "beta": 99.84}, "sites": [["Gd", "4i", 0.1059, 0, 0.3859], ["Gd", "4i", 0.3775, 0, 0.1476], ["N", "4i", 0.0659, 0, 0.6977], ["F", "4i", 0.2004, 0, 0.0954], ["F", "4i", 0.3137, 0, 0.4699], ["F", "4i", 0.4312, 0, 0.8307]], "relaxed_in": "r²SCAN", "starting_structure": "a guess, made by putting other elements into another crystal's structure, and relaxing or resizing it with learned potentials"}, "values": {"refractive_index_at_long_wavelengths": 1.91, "electronic_permittivity": 3.63, "refractive_index_at_589_nm": 1.94, "refractive_index_at_589_nm_by_polarisation": {"at 33° from a": 1.9, "at 43° from c": 1.95, "along b": 1.98}, "birefringence_at_long_wavelengths": 0.068, "birefringence_at_589_nm": 0.077, "abbe_number": 34, "onset_of_direct_absorption_at_1_per_μm_eV": 4.79, "onset_above_band_gap_eV": 0.63, "onset_of_direct_absorption_at_10_per_μm_eV": 5.35, "direct_absorption_at_589_nm_per_μm": 0, "efficiency_of_an_ideal_solar_cell_0.5_μm_thick_by_direct_absorption_percent": 0.0}, "ground_state": {"method": "r²SCAN", "program": "dft", "energy_above_hull_meV_per_atom": 0, "magnetic_order": "antiferromagnetic", "kind_of_order_is_decided_in_this_method": false}, "notes_on_the_results": {"notes": ["Every transition is moved up by 1.39 eV, which makes the least direct gap 4.54 eV, as in HSE06. The band gap in HSE06 is 4.16 eV, and without phonons nothing is absorbed between the two.", "The transition across r²SCAN's least direct gap is forbidden or nearly so: its Kane energy 2|p|²/m is under 0.01 eV. The first transition at that point whose mean Kane energy is 1 eV or more lies 2.02 eV higher.", "Some polarisation reaches 1 per μm at 4.77 eV, and at 4.88 eV all of them do, a spread of 0.11 eV. The first polarisation lies at 39° from a and the last at 34° from c, 85° apart.", "Up to 12 eV, the mean ε₂, smoothed by 0.1 eV, has 6 peaks, of which the lowest in energy and the most prominent are 3.0 at 6.0 eV, 4.6 at 7.0 eV, 3.7 at 7.6 eV and 3.9 at 11.2 eV.", "The remaining notes are on the crystal's structure and ground state.", "The magnetic order is undecided, since the lowest states are too close to rank with confidence.", "The gap depends on the order: in r²SCAN and on the same k-points, another state, with a net moment of 7.0 μB per formula unit, has a gap that is 0.09 eV narrower."]}, "run_times": {"this_property": ["HSE06 single point with band energies (24 atoms, 25 k-points, bands at 10 k-points, spin-polarised): 71 s on 16 vCPUs (Intel Xeon).", "r²SCAN single point with independent-particle optics (24 atoms, 120 k-points, 60-point k-mesh for the optics, 294 bands, k·p interpolation between the k-points, spin-polarised): 2.8 min on 16 vCPUs (Intel Xeon).", "r²SCAN single point with independent-particle optics (24 atoms, 120 k-points, 1 k-point for the optics, 135 empty bands, spin-polarised): 68 s on 16 vCPUs (Intel Xeon).", "Together these used 82 vCPU-minutes."]}}